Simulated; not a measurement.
{"formula": "Sm3Si2O8Cl", "space_group": "Pnma", "property": "orbital make-up of the electronic states", "method": {"name": "r²SCAN, with Löwdin's projections of the states", "program": "our DFT code", "known_error": "In our tests on 61 crystals, our DFT code and VASP agreed within 0.05 eV on a centre and 1 point on a share nine times in ten, but another choice of orbitals often changes a share by 10 to 60% of itself, and typically moves a centre by 0.1 eV, or by 0.3 for an early metal's d and 0.7 for a metal's p."}, "notes": ["Our DFT code projects the states on free atoms' orbitals, made orthogonal by Löwdin's method, and our own script averages over energy, so counts and shares are approximate.", "A shell's centre is the mean energy of the middle 80% of its filled states, over all its element's atoms, and its marks are the means around their 10% and 90% points. Its count includes its share of the bonds, so a formally empty shell has one too.", "What a shell has below the lowest energy that is counted, as in the 2s bands of N, O and F, is left out, so its count can be short.", "Energies are from the valence-band top, and states are counted down to −12 eV. A shell may have gaps between its marks, so its centre is a mean and needn't be a level. Weight in a distant band can pull a mark far out, and the centre too.", "The shares of the highest filled and the lowest empty state are means over any states that are degenerate with them. Those within 0.3 eV can differ, since a flatter band nearby can outweigh that state.", "The rest of the states lies in shells that aren't named, such as most elements' outer s, or in no orbital, as between the atoms. Most metals' empty p shells aren't projected on, so their neighbours' counts and shares take in part of that weight.", "The d shell of Sm is wide enough to take in part of the neighbours' states, so its weight in the filled states can be too high.", "The remaining notes are on the crystal's structure and ground state.", "Sm is calculated as trivalent, with its 4f electrons held in the core, so their moment and levels are left out. Its PAW file is pslibrary's, regenerated with an added f projector that was set by agreement with VASP.", "Sm's empty 4f level may really lie below the conduction band, and narrow the gap.", "The gap in r²SCAN is usually too narrow, unless a real 4f level lies inside it."], "caution": "The crystal's structure or ground state is in some doubt; see the notes after the results.", "structure": {"cell": {"a": 7.027, "b": 18.021, "c": 6.262}, "sites": [["Sm", "4c", 0.1998, 0.25, 0.117], ["Sm", "8d", 0.0185, 0.5912, 0.3735], ["Si", "8d", 0.0275, 0.5999, 0.8783], ["O", "8d", 0.0141, 0.5309, 0.7145], ["O", "8d", 0.039, 0.6745, 0.7232], ["O", "8d", 0.1591, 0.1184, 0.9712], ["O", "8d", 0.1989, 0.5953, 0.0491], ["Cl", "4c", 0.4484, 0.25, 0.7584]], "relaxed_in": "r²SCAN", "starting_structure": "a measured one from the Crystallography Open Database"}, "values": {"filled_shells": {"Sm 5d": {"electrons_per_atom": 1.2, "centre_eV": -2.83, "lower_mark_eV": -4.7, "upper_mark_eV": -1.1}, "Si 3p": {"electrons_per_atom": 0.9, "centre_eV": -3.8, "lower_mark_eV": -4.4, "upper_mark_eV": -2.1}, "O 2p": {"electrons_per_atom": 5.0, "centre_eV": -2.21, "lower_mark_eV": -4.6, "upper_mark_eV": -0.6}, "Cl 3p": {"electrons_per_atom": 5.4, "centre_eV": -2.38, "lower_mark_eV": -3.6, "upper_mark_eV": -1.2}}, "shares_within_0.3_eV_of_the_valence_band_top_percent": {"O 2p": 95, "Cl 3p": 2, "Sm 5d": 1, "the rest": 2}, "shares_within_0.3_eV_of_the_conduction_band_bottom_percent": {"Sm 5d": 76, "O 2p": 4, "Cl 3p": 1, "the rest": 19}, "shares_of_the_highest_filled_state_percent": {"O 2p": 95, "Cl 3p": 3, "Sm 5d": 1, "the rest": 2}, "shares_of_the_lowest_empty_state_percent": {"Sm 5d": 59, "O 2p": 2, "the rest": 39}}, "ground_state": {"method": "r²SCAN", "program": "our DFT code", "energy_above_hull_meV_per_atom": 0, "magnetic_order_without_4f_moments": "none"}, "notes_on_the_results": {"notes": ["The remaining notes are on the crystal's structure and ground state.", "Learned potentials relaxed some other structures of this formula and put them higher, and DFT didn't calculate them, so one may still be lower."]}, "run_times": {"this_property": ["Our DFT code, r²SCAN single point with density of states (56 atoms, 48 k-points, 216-point k-mesh for the density of states): 4.7 min on 16 vCPUs (AMD EPYC)."]}}